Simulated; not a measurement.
{"material": "amorphous Al₆₀Si₄₀ oxynitride with 8% N", "nominal_atomic_percent": {"Al": 22.77, "N": 4.96, "O": 57.08, "Si": 15.18}, "how_its_cells_were_made": "The learned potential PET-MAD-S 1.6 cooled 6 melts of about 101 atoms (starting temperature 3700 to 4300 K) at 82 to 95 K/ps, with its pressure corrected to DFT's, to 45% of their starting temperature, and then to 300 K in a few ps. VASP, in r²SCAN+rVV10 without spin, then relaxed each glass's atoms and volume at 0 K. Springs kept the hot anions from pairing. So fast a quench leaves more disorder than a real glass has, and the composition may really crystallise or unmix.", "cell": "Number 2 of 6. One cell's values scatter about the glass's.", "atoms_in_the_cell": {"Al": 23, "N": 5, "O": 57, "Si": 15}, "structure": {"method": "A learned potential's quench, last relaxed in r²SCAN+rVV10 by our DFT code.", "cubic_cell_side_angstrom": 10.432, "positions_angstrom": {"Al": [[0.12, 6.04, 4.98], [1.0, 0.73, 6.66], [7.7, 9.59, 9.13], [3.55, 8.3, 1.23], [4.03, 2.19, 6.36], [6.54, 8.73, 2.3], [2.92, 0.76, 1.56], [0.62, 9.91, 3.69], [4.44, 8.32, 7.0], [9.19, 2.82, 7.63], [0.66, 8.93, 1.17], [9.51, 8.69, 6.42], [7.73, 6.27, 5.32], [9.04, 6.75, 2.35], [5.32, 0.31, 0.47], [1.63, 6.68, 2.59], [3.5, 3.85, 1.9], [5.44, 2.02, 3.37], [0.39, 7.14, 9.93], [2.9, 5.88, 0.25], [0.08, 10.39, 9.08], [7.85, 6.55, 0.07], [2.59, 1.79, 4.31]], "N": [[4.86, 6.61, 7.69], [4.72, 3.72, 3.2], [10.33, 4.37, 7.78], [6.65, 0.55, 9.7], [6.37, 5.63, 9.92]], "O": [[4.23, 1.22, 7.71], [1.84, 7.28, 0.86], [1.61, 3.08, 3.71], [3.3, 8.33, 5.66], [8.04, 5.57, 6.88], [2.45, 2.48, 1.25], [7.95, 0.01, 5.33], [9.29, 6.53, 9.11], [10.23, 6.94, 6.6], [8.17, 2.89, 9.0], [7.51, 10.13, 2.06], [0.33, 9.76, 5.54], [1.59, 5.79, 9.39], [2.36, 9.59, 1.25], [1.98, 3.16, 9.1], [4.04, 4.44, 0.26], [0.69, 8.29, 2.96], [6.19, 8.74, 4.0], [2.58, 5.29, 1.93], [10.28, 4.35, 5.11], [2.7, 4.85, 7.27], [3.69, 0.63, 10.17], [6.13, 2.95, 0.22], [7.41, 7.32, 1.77], [0.3, 3.77, 0.45], [9.83, 1.7, 4.61], [2.2, 1.85, 6.02], [5.14, 9.12, 1.26], [6.82, 8.02, 9.44], [3.98, 9.09, 8.48], [4.32, 1.57, 4.73], [4.68, 1.13, 2.0], [1.84, 0.06, 8.07], [7.07, 1.97, 3.9], [4.95, 3.96, 8.41], [2.08, 0.46, 3.34], [0.73, 8.84, 9.71], [3.33, 7.64, 2.94], [9.09, 9.39, 7.95], [7.93, 8.04, 5.8], [5.82, 9.3, 6.56], [9.55, 3.33, 2.77], [9.05, 6.57, 4.14], [4.21, 6.03, 4.82], [9.04, 10.06, 10.28], [9.74, 7.59, 0.9], [10.18, 1.33, 7.72], [6.59, 5.28, 4.53], [8.58, 5.25, 1.15], [0.74, 1.12, 10.32], [8.1, 2.56, 6.29], [0.15, 5.66, 2.43], [4.18, 7.13, 10.36], [1.72, 6.5, 4.45], [4.69, 3.95, 6.0], [10.13, 10.37, 2.14], [8.41, 1.87, 0.95]], "Si": [[3.21, 7.24, 4.52], [9.85, 4.4, 1.63], [3.42, 0.16, 8.6], [6.85, 9.22, 5.37], [1.31, 2.58, 0.03], [5.1, 4.72, 4.47], [8.16, 1.62, 5.02], [1.48, 4.5, 8.31], [8.76, 0.33, 1.31], [4.34, 5.02, 7.34], [7.38, 2.03, 10.08], [9.41, 5.79, 7.64], [5.52, 6.94, 9.28], [5.49, 4.23, 9.93], [0.04, 3.15, 4.08]]}}, "density": {"method": "The volume that VASP's r²SCAN+rVV10 gave after the learned potential's quench.", "known_error": "It was 4% from the measured density (root mean square) in 45 oxide glasses and dense films.", "g_per_cm3": 2.96}, "thermal_conductivity": {"method": "Calculated by the harmonic theory of Allen and Feldman, in r²SCAN+rVV10 without spin, by our plane-wave PAW DFT code. That relaxed the cell's atoms again at its volume, to 0.003 eV/Å, and found its force constants by perturbation theory, at 500 eV and Γ. They were interpolated to 4×4×4 wavevectors, with the long-ranged forces of the Born charges. A mode's diffusivity sums its couplings to the others by the heat flux, and we gave that sum's delta function a Gaussian's standard deviation of 1.5 meV, which is four spacings of the lower half of the modes. The modes have Bose–Einstein statistics, and the structure is frozen at every temperature. Anharmonicity, the long free paths of sound waves, any electrons' heat and a film's interfaces are left out.", "known_error": "It usually reads low, and it failed its check on films. For about 55 bulk oxide glasses at room temperature, it gave a median 0.8 of the measured value, and 0.65 to 1.1 for eight in ten. About a quarter of those were measured as diffusivities, which we multiplied by our own heat capacities. For 19 oxide and nitride films the median was 0.8 too, but that range was 0.5 to 1.6, and it predicted the changes between one laboratory's films no better than assuming none. In–Zn and In–Ga–Zn oxides read 0.45 to 0.75, and no oxide of Hf or Zr could be checked. Other temperatures are nearly unchecked, and the cold values can be much lower still, as Si₃N₄'s was at 100 K.", "at_300_k_w_per_m_k": 1.25, "along_x_y_and_z_at_300_k_w_per_m_k": [1.24, 1.22, 1.29], "by_temperature_w_per_m_k": {"100 K": 0.5, "150 K": 0.774, "200 K": 0.982, "250 K": 1.14, "300 K": 1.25, "400 K": 1.4, "500 K": 1.49, "600 K": 1.54}}, "dielectric_response": {"method": "Perturbation theory in r²SCAN+rVV10 by our DFT code, on a shifted 2×2×2 mesh, with the ions' part from the harmonic modes at Γ. One soft mode can dominate that part in a cell.", "known_error": "These weren't themselves checked against measurements. In 356 oxide cells both constants were a median 2% above those of a method in VASP, whose static constant erred by about 25% against measured oxides. That one was 1.6 to 1.8 times too high for five of nine films with much La or Zr, and only 0.4 to 0.6 of the four highest measured constants, those of Nb₂O₅, SrTa₂O₆, LaLuO₃ and a bismuth borate.", "electronic_dielectric_constant": 2.77, "static_dielectric_constant": 6.96, "mean_born_charges_e": {"Al": 2.81, "N": -2.06, "O": -1.79, "Si": 3.2}}, "run_times": ["r²SCAN+rVV10 relaxation, perturbation theory with a field and Allen–Feldman sums in our DFT code (100 atoms): 353 s on 16 vCPUs (AMD EPYC)."]}